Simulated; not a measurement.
{"formula": "Ag3Cl5F", "space_group": "P-1", "property": "magnetic ground state among collinear orders", "method": {"name": "r²SCAN+rVV10", "program": "dft", "known_error": "On insulators without a U in our tests, it told rightly whether a magnet has a net moment or is an antiferromagnet in 124 of 135, missed measured ordered moments by 0.4 μB on average, and gave an order to 9 of 22 that really have none. Its competing phases and elements may have used any of our builds. Put on one zero, their energies agreed within 0.13 meV per atom in nine of ten, but about one magnetic run in fifty ended in another state."}, "notes": ["The moments are spins alone, and a site's is that within a sphere whose radius is about 0.4 of its atom's shortest bond.", "A label such as Ag1 counts that element's sites, in the structure's order.", "Without a U, the gap in r²SCAN+rVV10 of a compound with moments on an open d shell can be several times too narrow."], "caution": "Some of these results are doubtful; see the notes after them.", "structure": {"cell": {"a": 7.006, "b": 9.358, "c": 13.756, "alpha": 101.34, "beta": 91.56, "gamma": 109.22}, "sites": [["Ag", "2i", 0.0011, 0.2423, 0.2502], ["Ag", "2i", 0.0063, 0.2291, 0.7464], ["Ag", "2i", 0.3263, 0.9195, 0.5906], ["Ag", "2i", 0.3326, 0.9101, 0.0813], ["Ag", "2i", 0.3347, 0.4157, 0.089], ["Ag", "2i", 0.3371, 0.4129, 0.5817], ["Cl", "2i", 0.0276, 0.7371, 0.4243], ["Cl", "2i", 0.0355, 0.2249, 0.9228], ["Cl", "2i", 0.268, 0.6933, 0.6643], ["Cl", "2i", 0.2827, 0.1942, 0.1672], ["Cl", "2i", 0.2954, 0.4491, 0.4115], ["Cl", "2i", 0.2985, 0.9506, 0.9113], ["Cl", "2i", 0.3603, 0.8798, 0.2542], ["Cl", "2i", 0.3687, 0.3707, 0.7515], ["Cl", "2i", 0.3831, 0.6267, 0.0007], ["Cl", "2i", 0.3925, 0.1295, 0.4998], ["F", "2i", 0.0907, 0.9562, 0.6826], ["F", "2i", 0.0928, 0.4334, 0.1783]], "relaxed_in": "r²SCAN+rVV10", "starting_structure": "a calculated one from the Alexandria database"}, "values": {"magnetic_order": "antiferromagnetic", "kind_of_order_is_decided_in_this_method": false, "net_moment_μB_per_formula_unit": 0.0, "site_moments_μB": {"Ag1": [0.43, -0.43], "Ag2": [0.36, -0.36], "Ag3": [0.4, -0.4], "Ag5": [0.38, -0.38], "Ag6": [0.37, -0.37], "Ag4": [0.38, -0.38], "Cl5": [0.23, -0.23], "Cl3": [0.22, -0.22], "Cl9": [0.24, -0.24], "Cl7": [0.22, -0.22], "Cl2": [0.23, -0.23], "F1": [0.17, -0.17]}, "list_of_orders": [{"order": "the ground state's order (spins opposed in half of the Ag–Ag pairs at 3.45 Å, half at 3.56 Å, half at 3.58 Å, none at 4.71 Å, half at 4.74 Å, 1/4 at 4.82 Å, 1/6 at 4.86 Å and 1/4 at 4.90 Å)", "energy_meV_per_magnetic_atom": -0.2}, {"order": "parallel spins", "energy_meV_per_magnetic_atom": 0}, {"order": "spins opposed in none of the Ag–Ag pairs at 3.45 Å, none at 3.56 Å, all at 3.58 Å, none at 4.71 Å, none at 4.74 Å, half at 4.82 Å, 1/3 at 4.86 Å and half at 4.90 Å", "energy_meV_per_magnetic_atom": 1.7}, {"order": "spins opposed in all of the Ag–Ag pairs at 3.45 Å, none at 3.56 Å, none at 3.58 Å, none at 4.71 Å, none at 4.74 Å, none at 4.82 Å, all at 4.86 Å and none at 4.90 Å", "energy_meV_per_magnetic_atom": 3.1}]}, "ground_state": {"method": "r²SCAN+rVV10", "program": "dft", "energy_above_hull_meV_per_atom": 44}, "notes_on_the_results": {"notes": ["A second start reached a lower form with another magnetic state, so the kind of order isn't decided.", "By their coarse meshes of k-points, the list's energies can be several meV off.", "The crystal's relaxation began in space group C2/m with 18 atoms in the primitive cell, and didn't keep that symmetry.", "Started from a learned potential's guess instead, DFT relaxes the crystal into another form, with space group C2/m and 21.86 Å³ per atom, which is 10 meV per atom lower. That form is ferromagnetic, with moments of up to 0.18 μB within atomic spheres.", "Another structure of this formula, one from Alexandria in space group C2/m, lies 12 meV per atom below the crystal.", "Spins are parallel out to 3.41 Å, and opposed in all of the Ag1–Ag5 pairs at 3.49 Å and in none of the Ag2–Ag4 pairs at 3.53 Å. The spins form (0 1 −2) layers 3.0 Å apart, two up and two down.", "This is the lowest state found from 45 collinear starts. The list's distances and energies, per Ag, are from rougher runs with fewer k-points, on the structure to which parallel spins first relaxed. With the two compared states relaxed and with the full k-points, this state lies 2.3 meV per Ag below parallel spins. The list leaves out further states, from +4.9 up.", "Parallel spins gain 17.4 meV per Ag by a distortion that changes the crystal's symmetry, to which an opposed order led, and the comparison allows for that."]}}